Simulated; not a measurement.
{"formula": "MgInMoF6", "space_group": "P-31c", "property": "magnetocrystalline anisotropy and orbital moments", "method": {"name": "r²SCAN with spin–orbit coupling, in the projected form, by second variation", "program": "dft", "known_error": "On insulators with first-row d³ or high-spin d⁵ ions in our tests, it missed the measured anisotropy by up to 0.35 meV per magnetic atom. On eight of those in the DFT code, second variation missed by up to 0.13 meV, which was half of that crystal's measured value, and gave the wrong sign for one with a tiny anisotropy. r²SCAN has no unique form for spins that can tilt. On 60 random magnets with small cells, in the DFT code but with older PAW data and coarser k-meshes, the spin–orbit part in its multicollinear form, which we trust less, differed from the projected form's by a median of 21%, and had the other sign for 6. In the projected form, second variation came within 10% of self-consistent runs for 56 of the 58 of those that had both."}, "notes": ["These values belong to the calculated collinear order, which may well not be the real one, and another order would have others.", "The anisotropy field is 2K/M, the magnetic hardness is √(K/μ₀M²), and the bound on the energy product is for a coercivity as large as that field.", "With 4d and 5d ions we have set three insulators against measurements, whose sizes are uncertain by a factor of two or three. For SrRu₂O₆ and NaOsO₃ r²SCAN gave the measured easy axis, but a smaller size, by up to about five times, or fifteen with canting left out. For (NH₄)₂ReF₆, with rubidium standing in for its ammonium, it gave about twice the size that a powder's susceptibility suggests, and the other sign.", "The anisotropy is for 0 K, and includes the dipolar energy. We haven't tested the orbital moments against measurements.", "The remaining notes are on the crystal's structure and ground state.", "The gap in r²SCAN+U may be too narrow, but a U on Mo or W can also open a gap in a crystal that is really a metal.", "r²SCAN+U can choose the wrong magnetic order, or give one to a crystal that really has none."], "caution": "The crystal's structure or ground state is in some doubt; see the notes after the results.", "values": {"anisotropy_constant_MJ_per_m3": 0.86, "anisotropy_energy_meV_per_magnetic_atom": 0.81, "easy_axis": "c", "direction_is_clear_of_the_known_error": true, "anisotropy_field_T": 9.4, "magnetic_hardness_parameter": 4.51, "bound_on_the_energy_product_kJ_per_m3": 11, "spin_magnetisation_T": 0.23, "orbital_moments_μB": {"spins along c": {"Mo": -0.075}, "spins along [1 −1 0]": {"Mo": -0.066}}}, "structure": {"cell": {"a": 5.454, "c": 11.801}, "sites": [["Mg", "2c", "1/3", "2/3", 0.25], ["In", "2b", 0, 0, 0], ["Mo", "2d", "2/3", "1/3", 0.25], ["F", "12i", 0.0101, 0.3722, 0.1595]], "relaxed_in": "r²SCAN+U (U = 2.7 eV on Mo)", "starting_structure": "a calculated one from the Alexandria database"}, "ground_state": {"method": "r²SCAN+U", "program": "dft", "energy_above_hull_meV_per_atom": 72, "magnetic_order": "ferromagnetic", "kind_of_order_is_decided_in_this_method": false}, "notes_on_the_results": {"notes": ["Spin–orbit coupling is added to the collinear state by second variation. In r²SCAN the spin moments within atomic spheres are Mo 1.74, F 0.04 μB. This calculation leaves out the U, so its moments and gap differ from the ground state's. Without spin–orbit coupling, and on a rough k-mesh, the gap is about 2.8 eV.", "The easy axis is c. Spins at right angles to it, along [1 −1 0], cost 0.81 meV per magnetic atom more, so K = 0.86 MJ/m³.", "In meV per magnetic atom, the energy along [1 −1 0] less that along c is made of +0.82 from spin–orbit coupling in second variation and −0.01 from the dipolar fields between the atoms (without a sample's shape). Half the change in each element's spin–orbit energy is Mg +0.00, In +0.00, Mo +0.82, F +0.01. That splits what two elements cause together equally between them, and would add up to the first part if second order were exact.", "Orbital moments are means over a site's atoms, projected on orthogonalised (Löwdin) atomic orbitals, in second variation, and positive where parallel to the atom's spin.", "The dipolar part is summed over the spin density of the run without spin–orbit coupling. It leaves out each atom's field on itself, taking an atom to be all the points that lie nearest to it. With touching spheres as the atoms, it would be +0.00 meV per magnetic atom, in place of −0.01.", "In its projected form, r²SCAN sees the spin density only along the direction that is being tested, so a tilt of the spins away from that direction has no exchange field.", "The finest k-mesh has 384 points, with a smearing of 0.05 eV. The directions are compared by their free energies at that smearing. The PAW data and the cutoff, of 627 eV, are the defaults of the DFT code.", "The remaining notes are on the crystal's structure and ground state.", "The lowest calculated mixture of competing phases rests on the fitted energy of Mo, with which that metal's compounds are usually off by 0.1 eV for each of its atoms, and seldom by over 0.3. Alloys and other metal-rich compounds of Mo are left out in r²SCAN+U, and one of them might lower the mixture.", "The magnetic order is undecided, since the lowest states are too close to rank with confidence.", "The gap depends on the order: in r²SCAN+U and on the same k-points, another state, with opposed spins and no net moment, has a gap that is 0.20 eV wider."]}, "run_times": {"this_property": ["r²SCAN single point (18 atoms, 48 k-points, spin-polarised): 24 s on 4 vCPUs (Intel Xeon).", "NumPy and SciPy, dipolar sum over the spin density: 25 s on 4 vCPUs (Intel Xeon).", "r²SCAN single point with force-theorem magnetic anisotropy, continued from the converged state (18 atoms, 48 k-points, 384-point k-mesh for the non-self-consistent bands, spin-polarised): 2.5 min on 4 vCPUs (Intel Xeon).", "Together these used 13 vCPU-minutes."]}}